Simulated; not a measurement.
{"formula": "RhS4", "space_group": "P2_1/c", "property": "Bader charges", "method": {"name": "r²SCAN+rVV10, with Bader's analysis of the density", "program": "our DFT code", "known_error": "In our tests on over 100 crystals, our DFT code's and VASP's mean charges of an element differed by 0.01 e in the median, and by about 0.3 e at most, in perchlorates, where our DFT code's match a calculation with all the electrons."}, "notes": ["A Bader charge is not an oxidation state: in a salt it's usually smaller, and in an alloy it also counts how the atoms share the space.", "Our own script averages the atoms' charges, and gives any maximum of the density on a bond between two like atoms of a non-metal or metalloid to those atoms.", "Electrons between the atoms, as in an electride, count as an atom's unless the density has a maximum there."], "structure": {"cell": {"a": 6.331, "b": 4.655, "c": 6.498, "beta": 90.35}, "sites": [["Rh", "2a", 0, 0, 0], ["S", "4e", 0.1897, 0.1674, 0.7119], ["S", "4e", 0.2777, 0.6768, 0.0449]], "relaxed_in": "r²SCAN+rVV10", "starting_structure": "a calculated one from the Alexandria database"}, "values": {"mean_charges_e": {"Rh": 0.57, "S": -0.14}, "mean_basin_volumes_Å3": {"Rh": 13.9, "S": 20.5}}, "ground_state": {"method": "r²SCAN+rVV10", "program": "our DFT code", "energy_above_hull_meV_per_atom": 84, "magnetic_order": "none"}, "run_times": {"this_property": ["Our DFT code, r²SCAN+rVV10 single point with Bader charges (10 atoms, 448 k-points): 13 s on 16 vCPUs (AMD EPYC)."]}}